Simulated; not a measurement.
{"formula": "LiVO2", "space_group": "R-3m", "property": "sound speeds, the Debye temperature, and rough estimates of the thermal conductivity", "method": {"name": "Christoffel's equation for sound, starting from the crystal as relaxed in MS2", "program": "VASP 6.6.1", "run_in": "MS2", "by_quantity": ["Debye temperature, longitudinal speed of sound, transverse speed of sound: MS2, from the elastic constants"], "in_general": "The elastic constants, from strained cells in the ground state's own method, give the speeds and the Debye temperature. Cahill's model gives the conductivity of a glass, and Slack's formula a rough one for the crystal, with no scattering calculated and the anharmonicity guessed from Poisson's ratio. In our test on 51 measured crystals, with r²SCAN's elastic constants, Slack's was typically off by a factor of 2.6, either way. The ground state's own program gives the stresses. Our own scripts fit the elastic constants to them, and apply the published formulas."}, "values": {"longitudinal_sound_speed_of_a_polycrystal_in_km/s": 7.5, "shear_sound_speed_of_a_polycrystal_in_km/s": 4.38, "Debye_mean_of_the_sound_speeds_in_km/s": 4.81, "highest_sound_speed_in_any_direction_in_km/s": 8.27, "lowest_sound_speed_in_any_direction_in_km/s": 3.58, "acoustic_impedance_of_a_polycrystal_in_MRayl": 31.8, "Debye_temperature_from_the_elastic_constants_in_K": 693, "least_lattice_thermal_conductivity_at_300_K_by_Cahill's_model_in_W/(m_K)": 1.57, "lattice_thermal_conductivity_at_300_K_by_Slack's_formula_in_W/(m_K)": 31.1}, "structure": {"cell": {"a": 2.903, "c": 14.488}, "sites": [["Li", "3a", 0, 0, 0], ["V", "3b", 0, 0, 0.5], ["O", "6c", 0, 0, 0.2446]], "relaxed_in": "MS2", "starting_structure": "a calculated one from the Materials Project"}, "notes_on_the_results": {"notes": ["Sound, from the elastic constants by VASP's MS2: in a polycrystal 7.50 km/s lengthwise and 4.38 in shear, from a bulk modulus of 130 GPa, a shear modulus of 81.4 GPa and a density of 4.24 g/cm³. Its acoustic impedance is 31.8 MRayl.", "The three waves' speeds in km/s are 8.22, 5.08 and 3.58 along a; 7.44, 3.72 and 3.72 along c. Over all directions they range from 3.58 to 8.27.", "Debye temperature: 693 K, from a mean speed of 4.81 km/s, which is over the single crystal's directions and weights the slowest waves most.", "Cahill's model gives 1.57 W/(m K) at 300 K for the conductivity that its lattice would have as a glass, which is roughly the least that it could have.", "Slack's formula gives 31 W/(m K) at 300 K, for 4 atoms in the primitive cell and a Grüneisen parameter of 1.46, which is only guessed from Poisson's ratio, 0.24. No scattering of phonons was calculated."]}, "run_times": {"this_calculation": ["The learned potential PET-OMat, finite-difference Hessian to precondition DFT's relaxation, 9 runs (8 atoms): 7 to 11 s each on 4 vCPUs (AMD EPYC), summing to 91 s.", "VASP, MS2 relaxation in a fixed cell for the elastic constants, 5 runs (8 atoms, 686 k-points, spin-polarised): from 11 min (2 steps) to 20 min (4 steps) on 16 vCPUs (AMD EPYC), summing to 68 min.", "VASP, MS2 relaxation in a fixed cell for the elastic constants, 4 runs (8 atoms, 686 k-points, spin-polarised): from 13 min to 24 min (both of those: 3 steps) on 32 vCPUs (AMD EPYC), summing to 80 min.", "Together these used 61 vCPU-hours."]}}